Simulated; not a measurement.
{"formula": "Ba8As4OF2", "space_group": "I4/mmm", "property": "refractive index and optical absorption", "method": {"name": "r²SCAN+rVV10 by independent particles, moved to HSE06's gap, without excitons, local fields, phonons or spin–orbit coupling", "program": "dft", "known_error": "In our tests on 54 crystals with direct gaps over 1.2 eV, it missed the refractive index measured below the gap by 3% on average, while Abbe numbers were about a quarter too high, and absorption near the edge was often only half the measured."}, "notes": ["The onsets share the error of HSE06's gap. In our tests on 150 semiconductors to which it gave 1 to 4 eV, HSE06 missed the measured gap by 0.3 eV on average, and was up to about 1 eV too narrow in ionic ones.", "Coordinates of k are in the reciprocal axes of the conventional cell."], "caution": "Some of these results are doubtful; see the notes after them.", "values": {"refractive_index_at_long_wavelengths": 2.62, "electronic_permittivity": 6.86, "refractive_index_at_589_nm": 2.96, "refractive_index_at_589_nm_by_polarisation": {"across c": 2.96, "along c": 2.97}, "birefringence_at_long_wavelengths": 0.081, "birefringence_at_589_nm": 0.012, "abbe_number": null, "onset_of_direct_absorption_at_1_per_μm_eV": 1.46, "onset_above_band_gap_eV": 0.25, "onset_of_direct_absorption_at_10_per_μm_eV": 2.69, "direct_absorption_at_589_nm_per_μm": 5.0, "efficiency_of_an_ideal_solar_cell_0.5_μm_thick_by_direct_absorption_percent": 25.5}, "structure": {"cell": {"a": 5.076, "c": 36}, "sites": [["Ba", "4c", 0, 0.5, 0], ["Ba", "4d", 0, 0.5, 0.25], ["Ba", "4e", 0, 0, 0.0855], ["Ba", "4e", 0, 0, 0.3444], ["As", "4e", 0, 0, 0.1788], ["As", "4e", 0, 0, 0.4347], ["O", "2a", 0, 0, 0], ["F", "4e", 0, 0, 0.2729]], "relaxed_in": "r²SCAN+rVV10", "starting_structure": "a calculated one from the Open Quantum Materials Database"}, "ground_state": {"method": "r²SCAN+rVV10", "program": "dft", "energy_above_hull_meV_per_atom": 30, "magnetic_order": "none"}, "notes_on_the_results": {"notes": ["Every transition is moved up by 0.50 eV, which makes the least direct gap 1.21 eV, as in HSE06. That is also its band gap.", "The transition across r²SCAN+rVV10's least direct gap, at the zone-boundary point k = (0, 0, 1), is forbidden or nearly so: its Kane energy 2|p|²/m is under 0.01 eV. The first transition at that point whose mean Kane energy is 1 eV or more lies 0.23 eV higher.", "Some polarisation reaches 1 per μm at 1.45 eV, and at 1.99 eV all of them do, a spread of 0.55 eV. By axis, it is first reached at 1.45 eV across c and 1.99 eV along c.", "Up to 8 eV, the mean ε₂, smoothed, has peaks of 8.5 at 3.2 eV and 8.9 at 4.5 eV.", "Light of 589 nm lies above the direct gap, so the index there is the real part of a complex one, which we haven't tested and which can change fast with the wavelength. The mean index rises by 0.2453 from 656 to 486 nm, for an Abbe number of 8.0, which doesn't count, since the crystal absorbs at or near those wavelengths.", "Sunlight (AM1.5G) offers 39.4 mA/cm² above the band gap of 1.21 eV, of which a film 500 nm thick on a mirror, with no reflection at its front, absorbs 30.4. With only the radiative loss of a perfect absorber with that gap, a film's efficiency would be 25.5%.", "Spin–orbit coupling, which is left out, narrows the band gap by 0.08 eV, and may move the onsets by as much.", "The remaining notes are on the crystal's structure and ground state.", "At its size, the gap in r²SCAN+rVV10 is typically 20 to 40% too narrow, by our tests, and can be under half the real one."]}, "run_times": {"this_property": ["HSE06 single point with band energies (15 atoms, 49 k-points, bands at 3 k-points): 36 s on 16 vCPUs (AMD EPYC).", "r²SCAN+rVV10 single point with independent-particle optics, 2 runs (15 atoms, 81 k-points): 63 s (1 k-point for the optics, 65 empty bands) and 22 min (121 empty bands) on 4 vCPUs (AMD EPYC).", "Together these used 1.7 vCPU-hours."]}}